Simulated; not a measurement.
{"formula": "K2PbSnO4", "space_group": "Pmn2_1", "property": "effective masses", "method": {"name": "r²SCAN without spin–orbit coupling or phonons, as the bare bands' conductivity masses, averaged over each edge's carriers at 300 K", "program": "The DFT code and BoltzTraP2 26.3.1", "known_error": "Without spin–orbit coupling, masses in compounds of Tl, Pb, Bi, Po or At can be far off, and in our tests on two lead chalcogenides were about four times the measured ones or more."}, "notes": ["A carrier's mass is the harmonic mean over directions.", "The distance to the next band is the least at one k-point, among the states within 0.1 eV of the edge.", "Spin–orbit coupling on its heavy atoms can change the masses markedly.", "Coordinates of k are in the reciprocal axes of the conventional cell.", "The remaining notes are on the crystal's structure and ground state.", "The gap in r²SCAN is typically 20 to 30% too narrow, by our tests.", "With spin–orbit coupling a gap in r²SCAN is usually too narrow, so it needn't be nearer the real one than the gap without."], "caution": "Some of these results are doubtful; see the notes after them.", "structure": {"cell": {"a": 8.324, "b": 6.84, "c": 5.642}, "sites": [["K", "4b", 0.242, 0.1762, 0], ["Pb", "2a", 0, 0.7102, 0.0055], ["Sn", "2a", 0, 0.3564, 0.53], ["O", "2a", 0, 0.4116, 0.8782], ["O", "2a", 0, 0.6185, 0.3809], ["O", "4b", 0.2, 0.2136, 0.4779]], "relaxed_in": "r²SCAN", "starting_structure": "a calculated one from the Alexandria database"}, "values": {"electron_mass_mₑ": 0.72, "electron_masses_by_direction_mₑ": {"along a": 0.43, "along b": 1.1, "along c": 1.1}, "electron_density_of_states_mass_mₑ": 1.2, "effective_density_of_conduction_states_at_300_K_per_cm3": 3.4e+19, "conduction_bottom_at": "zone-boundary point k = (0.5, 0.5, 0)", "distance_to_the_next_conduction_band_eV": 0.0, "hole_mass_mₑ": 1.0, "hole_masses_by_direction_mₑ": {"along a": 0.35, "along b": 12, "along c": 33}, "hole_density_of_states_mass_mₑ": 8.0, "effective_density_of_valence_states_at_300_K_per_cm3": 5.7e+20, "valence_top_at": "near k = (0.5, 0.43, 0.34)", "distance_to_the_next_valence_band_eV": 0.0}, "ground_state": {"method": "r²SCAN", "program": "dft", "energy_above_hull_meV_per_atom": 70, "magnetic_order": "none"}, "notes_on_the_results": {"notes": ["Two bands meet at the conduction bottom, to within 5 meV.", "HSE06 puts the valence top at zone-boundary point k = (0.5, 0.5, 0.5), so the holes' masses may differ from these."]}, "run_times": {"this_property": ["r²SCAN single point with band energies, 6 runs (16 atoms, 36 k-points): from 15 s (bands at 39 k-points) to 84 s (bands at 222 k-points) on 16 vCPUs (Intel Xeon), summing to 5.2 min.", "r²SCAN single point with band energies (16 atoms, 36 k-points, bands at 1 k-point): 17 s on 4 vCPUs (Intel Xeon).", "BoltzTraP2, band interpolation and Boltzmann transport (16 atoms, 4 bands, 728 irreducible k-points): 13 s on 4 vCPUs (AMD EPYC).", "Together these used 85 vCPU-minutes."]}}